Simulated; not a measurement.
{"formula": "NH4Cl", "space_group": "P-43m", "property": "relaxed structure and ground state", "method": {"name": "revPBE+D3", "program": "dft", "in_general": "The crystal is relaxed with density functional theory in a plane-wave PAW code, using revPBE+D3, with spin. That is revPBE, a GGA functional, with the D3(BJ) correction for dispersion forces. DFT starts from a learned potential's guess (PET-MAD or PET-OMat) where that lies near the starting structure, and from the starting structure too where the guess goes far. A few collinear magnetic orders are tried wherever a moment survives, and the relaxation keeps the starting symmetry unless such an order lowers it. All this is at 0 K, for perfectly ordered crystals, without zero-point energy, spin–orbit coupling or a Hubbard U.", "caveats": ["At room temperature it is cubic, with its NH₄ ions in two orientations at random. This is the cubic form that it takes when cold, in which they all have the same."]}, "values": {"volume_Å3_per_atom": 9.15, "density_g_per_cm3": 1.62, "formation_energy_eV_per_atom": -0.636, "band_gap_eV": 5.41, "least_direct_gap_eV": 5.41, "magnetic_order": "none"}, "structure": {"cell": {"a": 3.8}, "sites": [["N", "1a", 0, 0, 0], ["H", "4e", 0.1579, 0.1579, 0.1579], ["Cl", "1b", 0.5, 0.5, 0.5]], "relaxed_in": "revPBE+D3", "starting_structure": "a calculated one from the Materials Project", "before_relaxation": {"space_group": "P-43m", "cell": {"a": 3.809}, "sites": [["N", "1a", 0, 0, 0], ["H", "4e", 0.1567, 0.1567, 0.1567], ["Cl", "1b", 0.5, 0.5, 0.5]]}}, "notes_on_the_results": {"notes": ["Relaxed NH₄Cl: space group P-43m, 6 atoms in the primitive cell, 9.15 Å³ per atom, 1.62 g/cm³", "Neighbours: N has 4 H at 1.04 Å. H has 1 N at 1.04 Å, and faces 1 Cl at 2.25 Å (N–H···Cl 180°). Cl has 4 H at 2.25 Å.", "The strongest bonds, judged by their lengths, form separate NH₄ groups and single Cl atoms, and the shortest contact between those is H–Cl at 2.25 Å. Between atoms other than H it is N–Cl at 3.29 Å.", "Formation energy: −0.636 eV per atom, from N₂ molecules, H₂ molecules and Cl₂ molecules.", "Magnetism: no moments survive from a start with parallel spins.", "Band gap (revPBE+D3): 5.41 eV, direct, at Γ."]}, "run_times": {"this_calculation": ["revPBE+D3 single point (6 atoms, 256 k-points, spin-polarised): 5 s on 4 vCPUs (Intel Xeon).", "revPBE+D3 relaxation, 2 runs (6 atoms): 4 s (256 k-points, 7 steps) and 5 s (686 k-points, 2 steps) on 4 vCPUs.", "revPBE+D3 single point with band energies, 2 runs (6 atoms, 256 k-points): 3 s (bands at 72 k-points) and 4 s (bands at 3 k-points) on 4 vCPUs.", "s-dftd3, D3 dispersion energies at several volumes (6 atoms): 1 s on 4 vCPUs (Intel Xeon).", "Together these used 88 vCPU-seconds."]}}